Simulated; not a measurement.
{"formula": "Sc6WO12", "space_group": "R-3", "property": "point defect", "of": {"defect": "interstitial Sc"}, "method": {"name": "DD-RSH-CAM supercell at one k-point, with the atoms held where r²SCAN left them after a search in PBEsol, and corrected for its size", "program": "VASP 6.6.1, with our DFT code for the band gap and the permittivities, and pydefect 0.10.1 for the correction", "known_error": "This sort of defect wasn't checked systematically, but donors' levels deeper than 0.1 eV were 0.4 eV from measured ones on average, and anion vacancies' 0.2 eV."}, "notes": ["Charges from +3 to +1 were calculated, in a supercell of 114 atoms whose images lie 11.1 Å apart. There, at one mean-value k-point, away from Γ, VASP relaxed eight defect structures with PBEsol, and then, with r²SCAN, the best at each charge that the defect held. A relaxation stops, often at its first step in the second functional, once it is predicted to gain under 4 meV more in the first or 8 meV in the second, and that gain is counted. One that runs out of steps may have up to 50 meV left. The size correction (after Kumagai and Oba) uses a static permittivity of 23 to 34 by axis.", "Where Sc has a partly filled d or f shell, its levels are less sure, since its structures and spins are r²SCAN's, and a hybrid too can misplace such a shell.", "Each charge's spin was chosen in PBEsol, at a k-point that splits degenerate levels, so a higher one may be the true one. Only its likeliest places were calculated, so a lower one may have been missed. Only the nearest neighbours are listed, so longer bonds may be left out.", "The remaining notes are on the crystal's structure and ground state.", "In a wide-gap oxide of Ti, V, Nb, Ta, Mo or W, the gap in r²SCAN is typically 0 to 15% below the measured edge of absorption, by our tests."], "caution": "Some of these results are doubtful; see the notes after them.", "structure": {"cell": {"a": 9.242, "c": 8.728}, "sites": [["Sc", "18f", 0.0331, 0.2498, 0.639], ["W", "3a", 0, 0, 0], ["O", "18f", 0.0243, 0.1848, 0.8796], ["O", "18f", 0.0242, 0.2169, 0.3945]], "relaxed_in": "r²SCAN", "starting_structure": "a calculated one from the Materials Cloud three-dimensional crystals database, as copied in the data set Massive Atomic Diversity"}, "values": {"host_band_gap_eV": 5.66, "stable_charges": [3, 2, 1, 0], "further_charges_may_be_stable": true, "transition_levels": [{"charges": "+3/+2", "above_valence_band_eV": 4.08, "below_conduction_band_eV": 1.58}, {"charges": "+2/+1", "above_valence_band_eV": 4.55, "below_conduction_band_eV": 1.1}, {"charges": "+1/0", "above_valence_band_eV": null, "below_conduction_band_eV": null}]}, "ground_state": {"method": "r²SCAN", "program": "our DFT code", "energy_above_hull_meV_per_atom": 0, "magnetic_order": "none"}, "notes_on_the_results": {"notes": ["VASP then ran DD-RSH-CAM on three of the defect's structures and on the perfect cell, with the atoms held. Those are the states that were stable in r²SCAN or might become so, and the hybrid hasn't tested any other charge. The valence-band top is the perfect cell's highest level, moved by r²SCAN's step from its k-point to the true top, and the gap of 5.7 eV is DD-RSH-CAM's by our DFT code. These values leave out spin–orbit coupling, which narrows the ground state's gap by 0.07 eV. DD-RSH-CAM's share of exact exchange falls from 100% at short range to 21% at long range, which is the inverse of the crystal's electronic permittivity, and is half way between at 0.3 Å. Where a band edge is made of d levels whose shell isn't full, DD-RSH-CAM's gap can be far too wide: by 1 to 3 eV in the monoxides from MnO to NiO (Liu et al., 2020, J. Phys.: Condens. Matter 32, 015502). In our tests it is 0.7 eV too wide in TiO₂, whose shell is empty, and in LiCoO₂, whose cobalt has no moment, it is 6.5 eV where HSE06 gives 4.2.", "As the Fermi level rises through the gap, the defect's charge goes from +3 to +2, then +1, then 0. (+3/+2) lies 4.08 eV above the valence-band top and 1.58 eV below the conduction-band bottom. (+2/+1) lies 4.55 eV above the valence-band top and 1.10 eV below the conduction-band bottom. (+1/0) isn't settled: at a charge of 0, its electron might trap itself in so polar a crystal, and no distortion that would trap it was calculated. It isn't known whether the defect can turn negative.", "Counting from the valence-band top, the study from r²SCAN's energies, in HSE06's gap of 4.7 eV, has (+3/+2) at 3.59 eV; (+2/+1) at 3.81 eV; (+1/0) not settled. That puts (+3/+2) 1.07 eV and (+2/+1) 0.85 eV below HSE06's conduction-band bottom.", "At a charge of +3, it has 6 O at 2.04 Å. At a charge of +2, with one unpaired electron and 77% of the atoms' spin on one W, it has 6 O at 2.06 to 2.11 Å. At a charge of +1, it has 6 O at 2.10 to 2.13 Å and 1 W at 2.50 Å."]}, "run_times": {"this_property": ["Our DFT code, r²SCAN DFPT permittivity and Born charges with their ground state (19 atoms, 54 k-points, further k-points of its own for the field's response): 11 s on 16 vCPUs (AMD EPYC).", "Our DFT code, RPA@r²SCAN dielectric matrix at one q-point with its ground state (19 atoms, 4 k-points, 898 empty bands, 150 eV screening cutoff): 18 s on 16 vCPUs (AMD EPYC).", "Our DFT code, DD-RSH-CAM single point (19 atoms, 3×3×3 k-mesh): 25 s on 16 vCPUs (AMD EPYC).", "Our DFT code, DD-RSH-CAM's screened stand-in single point with band energies (19 atoms, 3×3×3 k-mesh, bands at 6 k-points): 78 s on 16 vCPUs (AMD EPYC).", "Our DFT code, HSE06 single point with band energies (19 atoms, 3×3×3 k-mesh, bands at 6 k-points): 71 s on 16 vCPUs (AMD EPYC).", "Our DFT code, r²SCAN single point with band energies (19 atoms, 100 k-points, bands at 4 k-points): 12 s on 4 vCPUs (AMD EPYC).", "Our DFT code, r²SCAN DFPT Γ-point phonons, permittivity and Born charges with their ground state (19 atoms, 54 k-points, further k-points of its own for the field's response): 31 s on 16 vCPUs (AMD EPYC).", "pydefect, finite-size charge corrections, 14 runs: 2 to 5 s each on 4 vCPUs (AMD EPYC), summing to 47 s.", "Its runs, timed or not, include those on the perfect crystal, and the semilocal search for the defect's structures."]}}